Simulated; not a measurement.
{"formula": "Na2Co(H2P2O7)2·4H2O", "space_group": "P2_1/m", "property": "effective masses", "method": {"name": "r²SCAN+U+rVV10 without spin–orbit coupling or phonons, as the bare bands' conductivity masses, averaged over each edge's carriers at 300 K", "program": "The DFT code and BoltzTraP2 26.3.1"}, "notes": ["A carrier's mass is the harmonic mean over directions.", "The distance to the next band is the least at one k-point, among the states within 0.1 eV of the edge.", "The moments are held in their order, which a real crystal may have lost at 300 K. Another order, even of nearly the same energy, can halve or double a heavy mass.", "Values are capped at 50 mₑ. A heavier mass is only rough, and the interpolation's noise can make it far too light.", "These masses can depend strongly on the U, and with the same U two codes differed by a quarter in one of our tests. Real carriers in such a crystal may hop as small polarons, which are left out.", "Coordinates of k are in the reciprocal axes of the conventional cell.", "The remaining notes are on the crystal's structure and ground state.", "In our tests on oxides, the gap in r²SCAN with a U missed measured ones by 0.5 eV on average, and was about as often too wide as too narrow.", "r²SCAN+U+rVV10 can choose the wrong magnetic order, or give one to a crystal that really has none."], "caution": "Some of these results are doubtful; see the notes after them.", "values": {"electron_mass_mₑ": "over 50", "electron_masses_by_direction_mₑ": {"along b": "over 50", "at 2° from a": "over 50", "at 2° from the normal to the ab plane": "over 50"}, "electron_mass_within_layers_mₑ": "over 50", "electron_density_of_states_mass_mₑ": 21, "effective_density_of_conduction_states_at_300_K_per_cm3": 2.5e+21, "conduction_bottom_at": "zone-boundary point k = (0, 0, 0.5)", "distance_to_the_next_conduction_band_of_its_spin_eV": 0.82, "hole_mass_mₑ": "over 50", "hole_masses_by_direction_mₑ": {"along b": "over 50", "at 10° from [10−1]": "over 50", "at 18° from [101]": "over 50"}, "hole_mass_within_layers_mₑ": "over 50", "hole_density_of_states_mass_mₑ": 25, "effective_density_of_valence_states_at_300_K_per_cm3": 3.2e+21, "valence_top_at": "zone-boundary point k = (0.5, 0.5, −0.5)", "distance_to_the_next_valence_band_of_its_spin_eV": 0.03}, "structure": {"cell": {"a": 7.82, "b": 11.445, "c": 8.977, "beta": 112}, "sites": [["Na", "2e", 0.0172, 0.25, 0.0466], ["Na", "2e", 0.7553, 0.25, 0.5901], ["Co", "2e", 0.473, 0.25, 0.2372], ["H", "2e", 0.0821, 0.25, 0.391], ["H", "2e", 0.8725, 0.25, 0.3073], ["H", "4f", 0.1092, 0.1813, 0.785], ["H", "4f", 0.1591, 0.5194, 0.8368], ["H", "4f", 0.2532, 0.5024, 0.3769], ["H", "4f", 0.3777, 0.181, 0.4853], ["H", "4f", 0.3753, 0.6828, 0.9731], ["P", "4f", 0.3017, 0.5107, 0.1489], ["P", "4f", 0.2991, 0.501, 0.6682], ["O", "2e", 0.0393, 0.25, 0.7913], ["O", "2e", 0.4362, 0.25, 0.4579], ["O", "2e", 0.5557, 0.25, 0.0418], ["O", "2e", 0.985, 0.25, 0.2863], ["O", "4f", 0.1486, 0.0279, 0.7381], ["O", "4f", 0.201, 0.583, 1.002], ["O", "4f", 0.2587, 0.561, 0.2932], ["O", "4f", 0.2634, 0.0729, 0.5213], ["O", "4f", 0.2785, 0.1196, 0.1359], ["O", "4f", 0.3164, 0.6297, 0.6441], ["O", "4f", 0.4842, 0.0424, 0.8104]], "relaxed_in": "r²SCAN+U+rVV10 (U = 2.3 eV on Co)", "starting_structure": "a calculated one from the Materials Project"}, "ground_state": {"method": "r²SCAN+U+rVV10", "program": "dft", "energy_above_hull_meV_per_atom": 16, "magnetic_order": "antiferromagnetic", "kind_of_order_is_decided_in_this_method": false}, "notes_on_the_results": {"notes": ["The conduction band comes within 0.02 eV of its bottom at the zone-boundary point k = (0.5, 0, −0.5) too.", "Electrons, whose edge lies at the zone-boundary point k = (0, 0, 0.5): 5100 mₑ along b, 9000 at 2° from a and 62000 at 2° from the normal to the ab plane, with a harmonic mean of 9300. Within the layers the mass runs from 5100 mₑ along b to 29000 along [101], with a harmonic mean of 8600. Their band comes within 0.02 eV of that edge at the zone-boundary point k = (0.5, 0, −0.5), where the gap counts as direct. Their density-of-states mass, with all bands and valleys, is 21.5 mₑ. At the edge's own wavevector, the next band of its spin lies 1.06 eV higher. Among the states within 0.1 eV of the edge, that vertical distance falls to about 0.82 eV.", "The valence band comes within 0.02 eV of its top at the zone-boundary point k = (0.5, 0, −0.5) too.", "Holes, whose edge lies at the zone-boundary point k = (0.5, 0.5, −0.5): 1100 mₑ along b, 1900 at 10° from [10−1] and 3300 at 18° from [101], with a harmonic mean of 1700. Within the layers the mass runs from 1100 mₑ along b to 3100 along [101], with a harmonic mean of 1600. Their band comes within 0.02 eV of that edge at the zone-boundary point k = (0.5, 0, −0.5), where the gap counts as direct. Their density-of-states mass, with all bands and valleys, is 25.3 mₑ. At the edge's own wavevector, the next band of its spin lies 0.04 eV lower. Among the states within 0.1 eV of the edge, that vertical distance falls to about 0.03 eV.", "HSE06 puts the valence top at zone-boundary point k = (0, 0, 0.5), so the holes' masses may differ from these.", "The remaining notes are on the crystal's structure and ground state.", "The magnetic order is undecided, since the lowest states are too close to rank with confidence. The spins lie 7.2 Å or more apart and hardly couple, so they would be paramagnetic at all but the lowest temperatures."], "on_the_method": {"known_error": "We have no test on magnets or on bands as narrow as its electrons' and holes', whose masses depend strongly on the functional and the U, and whose real carriers often hop as small polarons."}}, "run_times": {"this_property": ["r²SCAN+U+rVV10 single point with band energies, 4 runs (74 atoms, 48 k-points, spin-polarised): from 87 s (bands at 26 k-points) to 11 min (bands at 320 k-points) on 16 vCPUs (AMD EPYC), summing to 24 min.", "BoltzTraP2, band interpolation and Boltzmann transport (74 atoms, 6 bands, 26 irreducible k-points): 3 s on 4 vCPUs (AMD EPYC).", "Together these used 6.4 vCPU-hours."]}}